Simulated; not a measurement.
{"series": "SH on the dangling bonds in a stack of SiO₂ on the polar faces of GaN", "what_changes": "the site", "about": "These values are gathered from the members' own records, and the series may have further members that aren't given here. A pair of members is compared in the methods that have both. The methods disagree on it if two put it in opposite orders, each by more than any stated margin, and it's otherwise too close to tell if one is within that margin. Signs are counted likewise. A percentage is null where the mean size is within the margin. Agreement between methods doesn't show that they're right.", "quantities": [{"quantity": "the binding energy against the free atoms or radicals, in eV, with the Fermi level at mid-gap in GaN", "methods_and_checks": ["Plane-wave PAW DFT, with waves that fade out about a cutoff of 510 eV and end at 561, the one k-point (¼, ¼, ¼) and 0.01 eV of Gaussian smearing. The meta-GGA r²SCAN and the screened hybrid HSE06 each relaxed all the atoms, at a fixed lattice. The learned potential PET-MAD proposed the forms. Each defect is in its lowest held charge, and a group such as OH is whole unless a note says otherwise. A layer's band edges are calculated apart, in the same functional on a k-mesh, and lined up by the potential at its inner atoms. They are the bulk material's, and lack a thin layer's confinement, though a monolayer's are those of the lone sheet. A crystal's have r²SCAN's shift from spin–orbit coupling, which nothing else has, and a glass's lie in the tails of its bands. Against 10 measured activation energies of H₂'s reaction with dangling bonds and of the H's loss, with zero-point terms, HSE06 was 0.35 eV off on average (16% of their size). That missed our marks, but beat predicting no change between like cases. The others' mean misses were: HISS 0.36 eV (17%), r²SCAN 0.39 eV (18%). At the Si and Ge of a channel, its barriers counted from H₂ in the gas were on average 0.33 eV too low (21%), and its energies to free an H atom 0.48 eV too high (18%). Some of the measured barriers count from H₂ dissolved in the oxide, which could move that first error by 0.1 eV (6%) either way. Those are all in Si, SiGe, SiC or SiO₂, and no other material's, passivant's or step's energy was checked. r²SCAN's anharmonic X–H stretches were on average 2.6% from 12 measured ones, some of them on free surfaces. That failed our check, as it did no better between like cases than predicting no change. Against 10 measured levels of dangling bonds at Si and SiC under SiO₂, HSE06 was 0.58 eV off on average (28% of the gap). That failed our check, as it did no better between like cases than predicting no change. On Si its +1/0 levels were on average 0.31 eV too low (28%), and its 0/−1 levels 0.13 eV too high (12%). On SiC those of a C adatom over a second-layer C, which may not be the measured centre, were 2.01 eV too high (62%). On the hollow site, which was tried afterwards, its +1/0 level was 0.43 eV too low (13%), and its 0/−1 level 0.92 eV too high (28%). Against 46 measured levels of main-group defects in bulk crystals, placed in the middle of such stacks' channels, HSE06 gave a value for 43, and was 0.13 eV off on average (7% of the gap). That missed our marks, but beat predicting no change between like cases. Against 24 measured levels of transition metals placed likewise, HSE06 was 0.18 eV off on average (13% of the gap). That passed our check. Against 9 measured levels in insulators, which are less surely assigned, HSE06 gave a value for 7, and was 0.54 eV off on average (8% of the insulator's calculated gap), mostly too low. That missed our marks, but beat predicting no change between like cases. Against 36 measured valence offsets at insulators, HSE06 was 0.73 eV off on average (36% of their size), mostly too low. That missed our marks, but beat predicting no change between like cases. HSE06's isotropic hyperfine couplings were a median of 22% from 9 measured ones. That missed our marks, but beat predicting no change between like cases. For SiO₂ on the polar faces of GaN, the HSE06 barrier for holes from GaN into amorphous SiO₂, at its (0001) face, is 1.16 eV (53%) under the median of 4 laboratories' measurements, which span 1.4 eV. For SiO₂ on the polar faces of GaN, the HSE06 barrier for holes from GaN into amorphous SiO₂, at its (000-1) face, is 1.60 eV (60%) under the median of 2 laboratories' measurements, which span 1.1 eV. For SiO₂ on the polar faces of GaN, the HSE06 barrier for electrons from GaN into amorphous SiO₂, at its (0001) face, is 0.31 eV (11%) over one laboratory's measurement. For SiO₂ on the polar faces of GaN, the HSE06 barrier for electrons from GaN into amorphous SiO₂, at its (000-1) face, is 1.10 eV (52%) over one laboratory's measurement."], "members": [{"member": "a dangling bond on Ga, backed by three N, at H155, 0.7 Å into the GaN from interface 1, the Ga face, (0001), of GaN under SiO₂", "note": "At mid-gap HSE06 has the charge +1 when bare, and 0 with the passivant. The stack was built round an H atom at this site, so a larger passivant may have less room than one that was there as the insulator grew. In HSE06 the passivant isn't only a cap, as it also bonds to other atoms: in charge +2, O152; in charge 0, Ga149. Such a charge's energies aren't those of one bond. With the passivant: In r²SCAN charge +2 lies 0.65 eV lower, by its relaxation alone, once the defect has moved to a site nearby, which isn't counted here. With the passivant: In r²SCAN charge +1 lies 0.58 eV lower, by its relaxation alone, once the defect has moved to a site nearby, which isn't counted here.", "HSE06": 1.6, "HISS": 1.63, "r²SCAN": 2.02}, {"member": "a dangling bond on Ga, backed by three N, at H156, 0.6 Å into the GaN from interface 1, the Ga face, (0001), of GaN under SiO₂", "note": "At mid-gap HSE06 has the charge +1 when bare, and 0 with the passivant. The stack was built round an H atom at this site, so a larger passivant may have less room than one that was there as the insulator grew. In HSE06 the passivant isn't only a cap, as it also bonds to other atoms: in charge +2, N122; in charge +1 and 0, Ga136. Such a charge's energies aren't those of one bond. With the passivant: In r²SCAN charge +1 lies 0.97 eV lower, by its relaxation alone, once the defect has moved to a site nearby, which isn't counted here. With the passivant: In r²SCAN charge 0 lies 0.15 eV lower, by its relaxation alone, once the defect has moved to a site nearby, which isn't counted here.", "HSE06": 1.45, "HISS": 1.58, "r²SCAN": 1.86}], "agreement": {"margin": 0.05, "all methods": {"on_each_member's_sign": {"agree": 2, "disagree": 0}, "on_each_pair's_order": {"agree": 0, "disagree": 0, "too_close_to_tell": 1}}, "HISS against HSE06": {"on_each_member's_sign": {"agree": 2, "disagree": 0}, "on_each_pair's_order": {"agree": 0, "disagree": 0, "too_close_to_tell": 1}, "mean_difference": 0.08, "mean_absolute_difference_as_percent_of_the_mean_size": 5.2, "mean_absolute_difference_in_changes_between_members_as_percent_of_their_mean_size": 66.7}, "r²SCAN against HSE06": {"on_each_member's_sign": {"agree": 2, "disagree": 0}, "on_each_pair's_order": {"agree": 1, "disagree": 0}, "mean_difference": 0.415, "mean_absolute_difference_as_percent_of_the_mean_size": 27.2, "mean_absolute_difference_in_changes_between_members_as_percent_of_their_mean_size": 6.7}}}, {"quantity": "the energy that passivation takes up, in eV, with atoms exchanged with their elements and the Fermi level at mid-gap in GaN", "methods_and_checks": ["Plane-wave PAW DFT, with waves that fade out about a cutoff of 510 eV and end at 561, the one k-point (¼, ¼, ¼) and 0.01 eV of Gaussian smearing. The meta-GGA r²SCAN and the screened hybrid HSE06 each relaxed all the atoms, at a fixed lattice. The learned potential PET-MAD proposed the forms. Each defect is in its lowest held charge, and a group such as OH is whole unless a note says otherwise. A layer's band edges are calculated apart, in the same functional on a k-mesh, and lined up by the potential at its inner atoms. They are the bulk material's, and lack a thin layer's confinement, though a monolayer's are those of the lone sheet. A crystal's have r²SCAN's shift from spin–orbit coupling, which nothing else has, and a glass's lie in the tails of its bands. Against 10 measured activation energies of H₂'s reaction with dangling bonds and of the H's loss, with zero-point terms, HSE06 was 0.35 eV off on average (16% of their size). That missed our marks, but beat predicting no change between like cases. The others' mean misses were: HISS 0.36 eV (17%), r²SCAN 0.39 eV (18%). At the Si and Ge of a channel, its barriers counted from H₂ in the gas were on average 0.33 eV too low (21%), and its energies to free an H atom 0.48 eV too high (18%). Some of the measured barriers count from H₂ dissolved in the oxide, which could move that first error by 0.1 eV (6%) either way. Those are all in Si, SiGe, SiC or SiO₂, and no other material's, passivant's or step's energy was checked. r²SCAN's anharmonic X–H stretches were on average 2.6% from 12 measured ones, some of them on free surfaces. That failed our check, as it did no better between like cases than predicting no change. Against 10 measured levels of dangling bonds at Si and SiC under SiO₂, HSE06 was 0.58 eV off on average (28% of the gap). That failed our check, as it did no better between like cases than predicting no change. On Si its +1/0 levels were on average 0.31 eV too low (28%), and its 0/−1 levels 0.13 eV too high (12%). On SiC those of a C adatom over a second-layer C, which may not be the measured centre, were 2.01 eV too high (62%). On the hollow site, which was tried afterwards, its +1/0 level was 0.43 eV too low (13%), and its 0/−1 level 0.92 eV too high (28%). Against 46 measured levels of main-group defects in bulk crystals, placed in the middle of such stacks' channels, HSE06 gave a value for 43, and was 0.13 eV off on average (7% of the gap). That missed our marks, but beat predicting no change between like cases. Against 24 measured levels of transition metals placed likewise, HSE06 was 0.18 eV off on average (13% of the gap). That passed our check. Against 9 measured levels in insulators, which are less surely assigned, HSE06 gave a value for 7, and was 0.54 eV off on average (8% of the insulator's calculated gap), mostly too low. That missed our marks, but beat predicting no change between like cases. Against 36 measured valence offsets at insulators, HSE06 was 0.73 eV off on average (36% of their size), mostly too low. That missed our marks, but beat predicting no change between like cases. HSE06's isotropic hyperfine couplings were a median of 22% from 9 measured ones. That missed our marks, but beat predicting no change between like cases. For SiO₂ on the polar faces of GaN, the HSE06 barrier for holes from GaN into amorphous SiO₂, at its (0001) face, is 1.16 eV (53%) under the median of 4 laboratories' measurements, which span 1.4 eV. For SiO₂ on the polar faces of GaN, the HSE06 barrier for holes from GaN into amorphous SiO₂, at its (000-1) face, is 1.60 eV (60%) under the median of 2 laboratories' measurements, which span 1.1 eV. For SiO₂ on the polar faces of GaN, the HSE06 barrier for electrons from GaN into amorphous SiO₂, at its (0001) face, is 0.31 eV (11%) over one laboratory's measurement. For SiO₂ on the polar faces of GaN, the HSE06 barrier for electrons from GaN into amorphous SiO₂, at its (000-1) face, is 1.10 eV (52%) over one laboratory's measurement."], "members": [{"member": "a dangling bond on Ga, backed by three N, at H155, 0.7 Å into the GaN from interface 1, the Ga face, (0001), of GaN under SiO₂", "note": "At mid-gap HSE06 has the charge +1 when bare, and 0 with the passivant. The stack was built round an H atom at this site, so a larger passivant may have less room than one that was there as the insulator grew. In HSE06 the passivant isn't only a cap, as it also bonds to other atoms: in charge +2, O152; in charge 0, Ga149. Such a charge's energies aren't those of one bond. With the passivant: In r²SCAN charge +2 lies 0.65 eV lower, by its relaxation alone, once the defect has moved to a site nearby, which isn't counted here. With the passivant: In r²SCAN charge +1 lies 0.58 eV lower, by its relaxation alone, once the defect has moved to a site nearby, which isn't counted here.", "HSE06": -0.26, "HISS": -0.39, "r²SCAN": -0.58}, {"member": "a dangling bond on Ga, backed by three N, at H156, 0.6 Å into the GaN from interface 1, the Ga face, (0001), of GaN under SiO₂", "note": "At mid-gap HSE06 has the charge +1 when bare, and 0 with the passivant. The stack was built round an H atom at this site, so a larger passivant may have less room than one that was there as the insulator grew. In HSE06 the passivant isn't only a cap, as it also bonds to other atoms: in charge +2, N122; in charge +1 and 0, Ga136. Such a charge's energies aren't those of one bond. With the passivant: In r²SCAN charge +1 lies 0.97 eV lower, by its relaxation alone, once the defect has moved to a site nearby, which isn't counted here. With the passivant: In r²SCAN charge 0 lies 0.15 eV lower, by its relaxation alone, once the defect has moved to a site nearby, which isn't counted here.", "HSE06": -0.1, "HISS": -0.34, "r²SCAN": -0.41}], "agreement": {"margin": 0.05, "all methods": {"on_each_member's_sign": {"agree": 2, "disagree": 0}, "on_each_pair's_order": {"agree": 0, "disagree": 0, "too_close_to_tell": 1}}, "HISS against HSE06": {"on_each_member's_sign": {"agree": 2, "disagree": 0}, "on_each_pair's_order": {"agree": 0, "disagree": 0, "too_close_to_tell": 1}, "mean_difference": -0.185, "mean_absolute_difference_as_percent_of_the_mean_size": 102.8, "mean_absolute_difference_in_changes_between_members_as_percent_of_their_mean_size": 68.8}, "r²SCAN against HSE06": {"on_each_member's_sign": {"agree": 2, "disagree": 0}, "on_each_pair's_order": {"agree": 1, "disagree": 0}, "mean_difference": -0.315, "mean_absolute_difference_as_percent_of_the_mean_size": 175.0, "mean_absolute_difference_in_changes_between_members_as_percent_of_their_mean_size": 6.3}}}, {"quantity": "the level +2/+1 with the passivant, in eV over the valence edge of GaN", "methods_and_checks": ["Plane-wave PAW DFT, with waves that fade out about a cutoff of 510 eV and end at 561, the one k-point (¼, ¼, ¼) and 0.01 eV of Gaussian smearing. The meta-GGA r²SCAN and the screened hybrid HSE06 each relaxed all the atoms, at a fixed lattice. The learned potential PET-MAD proposed the forms. Each defect is in its lowest held charge, and a group such as OH is whole unless a note says otherwise. A layer's band edges are calculated apart, in the same functional on a k-mesh, and lined up by the potential at its inner atoms. They are the bulk material's, and lack a thin layer's confinement, though a monolayer's are those of the lone sheet. A crystal's have r²SCAN's shift from spin–orbit coupling, which nothing else has, and a glass's lie in the tails of its bands. Against 10 measured activation energies of H₂'s reaction with dangling bonds and of the H's loss, with zero-point terms, HSE06 was 0.35 eV off on average (16% of their size). That missed our marks, but beat predicting no change between like cases. The others' mean misses were: HISS 0.36 eV (17%), r²SCAN 0.39 eV (18%). At the Si and Ge of a channel, its barriers counted from H₂ in the gas were on average 0.33 eV too low (21%), and its energies to free an H atom 0.48 eV too high (18%). Some of the measured barriers count from H₂ dissolved in the oxide, which could move that first error by 0.1 eV (6%) either way. Those are all in Si, SiGe, SiC or SiO₂, and no other material's, passivant's or step's energy was checked. r²SCAN's anharmonic X–H stretches were on average 2.6% from 12 measured ones, some of them on free surfaces. That failed our check, as it did no better between like cases than predicting no change. Against 10 measured levels of dangling bonds at Si and SiC under SiO₂, HSE06 was 0.58 eV off on average (28% of the gap). That failed our check, as it did no better between like cases than predicting no change. On Si its +1/0 levels were on average 0.31 eV too low (28%), and its 0/−1 levels 0.13 eV too high (12%). On SiC those of a C adatom over a second-layer C, which may not be the measured centre, were 2.01 eV too high (62%). On the hollow site, which was tried afterwards, its +1/0 level was 0.43 eV too low (13%), and its 0/−1 level 0.92 eV too high (28%). Against 46 measured levels of main-group defects in bulk crystals, placed in the middle of such stacks' channels, HSE06 gave a value for 43, and was 0.13 eV off on average (7% of the gap). That missed our marks, but beat predicting no change between like cases. Against 24 measured levels of transition metals placed likewise, HSE06 was 0.18 eV off on average (13% of the gap). That passed our check. Against 9 measured levels in insulators, which are less surely assigned, HSE06 gave a value for 7, and was 0.54 eV off on average (8% of the insulator's calculated gap), mostly too low. That missed our marks, but beat predicting no change between like cases. Against 36 measured valence offsets at insulators, HSE06 was 0.73 eV off on average (36% of their size), mostly too low. That missed our marks, but beat predicting no change between like cases. HSE06's isotropic hyperfine couplings were a median of 22% from 9 measured ones. That missed our marks, but beat predicting no change between like cases. For SiO₂ on the polar faces of GaN, the HSE06 barrier for holes from GaN into amorphous SiO₂, at its (0001) face, is 1.16 eV (53%) under the median of 4 laboratories' measurements, which span 1.4 eV. For SiO₂ on the polar faces of GaN, the HSE06 barrier for holes from GaN into amorphous SiO₂, at its (000-1) face, is 1.60 eV (60%) under the median of 2 laboratories' measurements, which span 1.1 eV. For SiO₂ on the polar faces of GaN, the HSE06 barrier for electrons from GaN into amorphous SiO₂, at its (0001) face, is 0.31 eV (11%) over one laboratory's measurement. For SiO₂ on the polar faces of GaN, the HSE06 barrier for electrons from GaN into amorphous SiO₂, at its (000-1) face, is 1.10 eV (52%) over one laboratory's measurement."], "members": [{"member": "a dangling bond on Ga, backed by three N, at H155, 0.7 Å into the GaN from interface 1, the Ga face, (0001), of GaN under SiO₂", "note": "In HSE06 these two charges are never the lowest together. The stack was built round an H atom at this site, so a larger passivant may have less room than one that was there as the insulator grew. In HSE06 the passivant isn't only a cap, as it also bonds to other atoms: in charge +2, O152; in charge 0, Ga149. Such a charge's energies aren't those of one bond. With the passivant: In r²SCAN charge +2 lies 0.65 eV lower, by its relaxation alone, once the defect has moved to a site nearby, which isn't counted here. With the passivant: In r²SCAN charge +1 lies 0.58 eV lower, by its relaxation alone, once the defect has moved to a site nearby, which isn't counted here.", "HSE06": 1.57, "HISS": 1.94, "TASK": 0.84, "r²SCAN": 0.83}, {"member": "a dangling bond on Ga, backed by three N, at H156, 0.6 Å into the GaN from interface 1, the Ga face, (0001), of GaN under SiO₂", "note": "In HSE06 these two charges are never the lowest together. The stack was built round an H atom at this site, so a larger passivant may have less room than one that was there as the insulator grew. In HSE06 the passivant isn't only a cap, as it also bonds to other atoms: in charge +2, N122; in charge +1 and 0, Ga136. Such a charge's energies aren't those of one bond. With the passivant: In r²SCAN charge +1 lies 0.97 eV lower, by its relaxation alone, once the defect has moved to a site nearby, which isn't counted here. With the passivant: In r²SCAN charge 0 lies 0.15 eV lower, by its relaxation alone, once the defect has moved to a site nearby, which isn't counted here.", "HSE06": 1.02, "HISS": 1.43, "TASK": 0.28, "r²SCAN": 0.27}], "agreement": {"margin": 0.05, "HISS against HSE06": {"on_each_member's_sign": {"agree": 2, "disagree": 0}, "on_each_pair's_order": {"agree": 1, "disagree": 0}, "mean_difference": 0.39, "mean_absolute_difference_as_percent_of_the_mean_size": 30.1, "mean_absolute_difference_in_changes_between_members_as_percent_of_their_mean_size": 7.3}, "TASK against HSE06": {"on_each_member's_sign": {"agree": 2, "disagree": 0}, "on_each_pair's_order": {"agree": 1, "disagree": 0}, "mean_difference": -0.735, "mean_absolute_difference_as_percent_of_the_mean_size": 56.8, "mean_absolute_difference_in_changes_between_members_as_percent_of_their_mean_size": 1.8}, "r²SCAN against HSE06": {"on_each_member's_sign": {"agree": 2, "disagree": 0}, "on_each_pair's_order": {"agree": 1, "disagree": 0}, "mean_difference": -0.745, "mean_absolute_difference_as_percent_of_the_mean_size": 57.5, "mean_absolute_difference_in_changes_between_members_as_percent_of_their_mean_size": 1.8}}}, {"quantity": "the level +2/0 with the passivant, in eV over the valence edge of GaN", "methods_and_checks": ["Plane-wave PAW DFT, with waves that fade out about a cutoff of 510 eV and end at 561, the one k-point (¼, ¼, ¼) and 0.01 eV of Gaussian smearing. The meta-GGA r²SCAN and the screened hybrid HSE06 each relaxed all the atoms, at a fixed lattice. The learned potential PET-MAD proposed the forms. Each defect is in its lowest held charge, and a group such as OH is whole unless a note says otherwise. A layer's band edges are calculated apart, in the same functional on a k-mesh, and lined up by the potential at its inner atoms. They are the bulk material's, and lack a thin layer's confinement, though a monolayer's are those of the lone sheet. A crystal's have r²SCAN's shift from spin–orbit coupling, which nothing else has, and a glass's lie in the tails of its bands. Against 10 measured activation energies of H₂'s reaction with dangling bonds and of the H's loss, with zero-point terms, HSE06 was 0.35 eV off on average (16% of their size). That missed our marks, but beat predicting no change between like cases. The others' mean misses were: HISS 0.36 eV (17%), r²SCAN 0.39 eV (18%). At the Si and Ge of a channel, its barriers counted from H₂ in the gas were on average 0.33 eV too low (21%), and its energies to free an H atom 0.48 eV too high (18%). Some of the measured barriers count from H₂ dissolved in the oxide, which could move that first error by 0.1 eV (6%) either way. Those are all in Si, SiGe, SiC or SiO₂, and no other material's, passivant's or step's energy was checked. r²SCAN's anharmonic X–H stretches were on average 2.6% from 12 measured ones, some of them on free surfaces. That failed our check, as it did no better between like cases than predicting no change. Against 10 measured levels of dangling bonds at Si and SiC under SiO₂, HSE06 was 0.58 eV off on average (28% of the gap). That failed our check, as it did no better between like cases than predicting no change. On Si its +1/0 levels were on average 0.31 eV too low (28%), and its 0/−1 levels 0.13 eV too high (12%). On SiC those of a C adatom over a second-layer C, which may not be the measured centre, were 2.01 eV too high (62%). On the hollow site, which was tried afterwards, its +1/0 level was 0.43 eV too low (13%), and its 0/−1 level 0.92 eV too high (28%). Against 46 measured levels of main-group defects in bulk crystals, placed in the middle of such stacks' channels, HSE06 gave a value for 43, and was 0.13 eV off on average (7% of the gap). That missed our marks, but beat predicting no change between like cases. Against 24 measured levels of transition metals placed likewise, HSE06 was 0.18 eV off on average (13% of the gap). That passed our check. Against 9 measured levels in insulators, which are less surely assigned, HSE06 gave a value for 7, and was 0.54 eV off on average (8% of the insulator's calculated gap), mostly too low. That missed our marks, but beat predicting no change between like cases. Against 36 measured valence offsets at insulators, HSE06 was 0.73 eV off on average (36% of their size), mostly too low. That missed our marks, but beat predicting no change between like cases. HSE06's isotropic hyperfine couplings were a median of 22% from 9 measured ones. That missed our marks, but beat predicting no change between like cases. For SiO₂ on the polar faces of GaN, the HSE06 barrier for holes from GaN into amorphous SiO₂, at its (0001) face, is 1.16 eV (53%) under the median of 4 laboratories' measurements, which span 1.4 eV. For SiO₂ on the polar faces of GaN, the HSE06 barrier for holes from GaN into amorphous SiO₂, at its (000-1) face, is 1.60 eV (60%) under the median of 2 laboratories' measurements, which span 1.1 eV. For SiO₂ on the polar faces of GaN, the HSE06 barrier for electrons from GaN into amorphous SiO₂, at its (0001) face, is 0.31 eV (11%) over one laboratory's measurement. For SiO₂ on the polar faces of GaN, the HSE06 barrier for electrons from GaN into amorphous SiO₂, at its (000-1) face, is 1.10 eV (52%) over one laboratory's measurement."], "members": [{"member": "a dangling bond on Ga, backed by three N, at H155, 0.7 Å into the GaN from interface 1, the Ga face, (0001), of GaN under SiO₂", "note": "The stack was built round an H atom at this site, so a larger passivant may have less room than one that was there as the insulator grew. In HSE06 the passivant isn't only a cap, as it also bonds to other atoms: in charge +2, O152; in charge 0, Ga149. Such a charge's energies aren't those of one bond. With the passivant: In r²SCAN charge +2 lies 0.65 eV lower, by its relaxation alone, once the defect has moved to a site nearby, which isn't counted here. With the passivant: In r²SCAN charge +1 lies 0.58 eV lower, by its relaxation alone, once the defect has moved to a site nearby, which isn't counted here.", "HSE06": 1.08, "HISS": 1.49, "TASK": 0.34, "r²SCAN": 0.45}, {"member": "a dangling bond on Ga, backed by three N, at H156, 0.6 Å into the GaN from interface 1, the Ga face, (0001), of GaN under SiO₂", "note": "The stack was built round an H atom at this site, so a larger passivant may have less room than one that was there as the insulator grew. In HSE06 the passivant isn't only a cap, as it also bonds to other atoms: in charge +2, N122; in charge +1 and 0, Ga136. Such a charge's energies aren't those of one bond. With the passivant: In r²SCAN charge +1 lies 0.97 eV lower, by its relaxation alone, once the defect has moved to a site nearby, which isn't counted here. With the passivant: In r²SCAN charge 0 lies 0.15 eV lower, by its relaxation alone, once the defect has moved to a site nearby, which isn't counted here.", "HSE06": 0.62, "HISS": 0.94, "TASK": -0.18, "r²SCAN": 0.03}], "agreement": {"margin": 0.05, "HISS against HSE06": {"on_each_member's_sign": {"agree": 2, "disagree": 0}, "on_each_pair's_order": {"agree": 1, "disagree": 0}, "mean_difference": 0.365, "mean_absolute_difference_as_percent_of_the_mean_size": 42.9, "mean_absolute_difference_in_changes_between_members_as_percent_of_their_mean_size": 19.6}, "TASK against HSE06": {"on_each_member's_sign": {"agree": 1, "disagree": 1}, "on_each_pair's_order": {"agree": 1, "disagree": 0}, "mean_difference": -0.77, "mean_absolute_difference_as_percent_of_the_mean_size": 90.6, "mean_absolute_difference_in_changes_between_members_as_percent_of_their_mean_size": 13.0}, "r²SCAN against HSE06": {"on_each_member's_sign": {"agree": 1, "disagree": 0, "too_close_to_tell": 1}, "on_each_pair's_order": {"agree": 1, "disagree": 0}, "mean_difference": -0.61, "mean_absolute_difference_as_percent_of_the_mean_size": 71.8, "mean_absolute_difference_in_changes_between_members_as_percent_of_their_mean_size": 8.7}}}, {"quantity": "the level +1/0 with the passivant, in eV over the valence edge of GaN", "methods_and_checks": ["Plane-wave PAW DFT, with waves that fade out about a cutoff of 510 eV and end at 561, the one k-point (¼, ¼, ¼) and 0.01 eV of Gaussian smearing. The meta-GGA r²SCAN and the screened hybrid HSE06 each relaxed all the atoms, at a fixed lattice. The learned potential PET-MAD proposed the forms. Each defect is in its lowest held charge, and a group such as OH is whole unless a note says otherwise. A layer's band edges are calculated apart, in the same functional on a k-mesh, and lined up by the potential at its inner atoms. They are the bulk material's, and lack a thin layer's confinement, though a monolayer's are those of the lone sheet. A crystal's have r²SCAN's shift from spin–orbit coupling, which nothing else has, and a glass's lie in the tails of its bands. Against 10 measured activation energies of H₂'s reaction with dangling bonds and of the H's loss, with zero-point terms, HSE06 was 0.35 eV off on average (16% of their size). That missed our marks, but beat predicting no change between like cases. The others' mean misses were: HISS 0.36 eV (17%), r²SCAN 0.39 eV (18%). At the Si and Ge of a channel, its barriers counted from H₂ in the gas were on average 0.33 eV too low (21%), and its energies to free an H atom 0.48 eV too high (18%). Some of the measured barriers count from H₂ dissolved in the oxide, which could move that first error by 0.1 eV (6%) either way. Those are all in Si, SiGe, SiC or SiO₂, and no other material's, passivant's or step's energy was checked. r²SCAN's anharmonic X–H stretches were on average 2.6% from 12 measured ones, some of them on free surfaces. That failed our check, as it did no better between like cases than predicting no change. Against 10 measured levels of dangling bonds at Si and SiC under SiO₂, HSE06 was 0.58 eV off on average (28% of the gap). That failed our check, as it did no better between like cases than predicting no change. On Si its +1/0 levels were on average 0.31 eV too low (28%), and its 0/−1 levels 0.13 eV too high (12%). On SiC those of a C adatom over a second-layer C, which may not be the measured centre, were 2.01 eV too high (62%). On the hollow site, which was tried afterwards, its +1/0 level was 0.43 eV too low (13%), and its 0/−1 level 0.92 eV too high (28%). Against 46 measured levels of main-group defects in bulk crystals, placed in the middle of such stacks' channels, HSE06 gave a value for 43, and was 0.13 eV off on average (7% of the gap). That missed our marks, but beat predicting no change between like cases. Against 24 measured levels of transition metals placed likewise, HSE06 was 0.18 eV off on average (13% of the gap). That passed our check. Against 9 measured levels in insulators, which are less surely assigned, HSE06 gave a value for 7, and was 0.54 eV off on average (8% of the insulator's calculated gap), mostly too low. That missed our marks, but beat predicting no change between like cases. Against 36 measured valence offsets at insulators, HSE06 was 0.73 eV off on average (36% of their size), mostly too low. That missed our marks, but beat predicting no change between like cases. HSE06's isotropic hyperfine couplings were a median of 22% from 9 measured ones. That missed our marks, but beat predicting no change between like cases. For SiO₂ on the polar faces of GaN, the HSE06 barrier for holes from GaN into amorphous SiO₂, at its (0001) face, is 1.16 eV (53%) under the median of 4 laboratories' measurements, which span 1.4 eV. For SiO₂ on the polar faces of GaN, the HSE06 barrier for holes from GaN into amorphous SiO₂, at its (000-1) face, is 1.60 eV (60%) under the median of 2 laboratories' measurements, which span 1.1 eV. For SiO₂ on the polar faces of GaN, the HSE06 barrier for electrons from GaN into amorphous SiO₂, at its (0001) face, is 0.31 eV (11%) over one laboratory's measurement. For SiO₂ on the polar faces of GaN, the HSE06 barrier for electrons from GaN into amorphous SiO₂, at its (000-1) face, is 1.10 eV (52%) over one laboratory's measurement."], "members": [{"member": "a dangling bond on Ga, backed by three N, at H155, 0.7 Å into the GaN from interface 1, the Ga face, (0001), of GaN under SiO₂", "note": "In HSE06 these two charges are never the lowest together. The stack was built round an H atom at this site, so a larger passivant may have less room than one that was there as the insulator grew. In HSE06 the passivant isn't only a cap, as it also bonds to other atoms: in charge +2, O152; in charge 0, Ga149. Such a charge's energies aren't those of one bond. With the passivant: In r²SCAN charge +2 lies 0.65 eV lower, by its relaxation alone, once the defect has moved to a site nearby, which isn't counted here. With the passivant: In r²SCAN charge +1 lies 0.58 eV lower, by its relaxation alone, once the defect has moved to a site nearby, which isn't counted here.", "HSE06": 0.58, "HISS": 1.03, "TASK": -0.17, "r²SCAN": 0.08}, {"member": "a dangling bond on Ga, backed by three N, at H156, 0.6 Å into the GaN from interface 1, the Ga face, (0001), of GaN under SiO₂", "note": "In HSE06 these two charges are never the lowest together. The stack was built round an H atom at this site, so a larger passivant may have less room than one that was there as the insulator grew. In HSE06 the passivant isn't only a cap, as it also bonds to other atoms: in charge +2, N122; in charge +1 and 0, Ga136. Such a charge's energies aren't those of one bond. With the passivant: In r²SCAN charge +1 lies 0.97 eV lower, by its relaxation alone, once the defect has moved to a site nearby, which isn't counted here. With the passivant: In r²SCAN charge 0 lies 0.15 eV lower, by its relaxation alone, once the defect has moved to a site nearby, which isn't counted here.", "HSE06": 0.21, "HISS": 0.45, "TASK": -0.64, "r²SCAN": -0.2}], "agreement": {"margin": 0.05, "HISS against HSE06": {"on_each_member's_sign": {"agree": 2, "disagree": 0}, "on_each_pair's_order": {"agree": 1, "disagree": 0}, "mean_difference": 0.345, "mean_absolute_difference_as_percent_of_the_mean_size": 87.3, "mean_absolute_difference_in_changes_between_members_as_percent_of_their_mean_size": 56.8}, "TASK against HSE06": {"on_each_member's_sign": {"agree": 0, "disagree": 2}, "on_each_pair's_order": {"agree": 1, "disagree": 0}, "mean_difference": -0.8, "mean_absolute_difference_as_percent_of_the_mean_size": 202.5, "mean_absolute_difference_in_changes_between_members_as_percent_of_their_mean_size": 27.0}, "r²SCAN against HSE06": {"on_each_member's_sign": {"agree": 1, "disagree": 1}, "on_each_pair's_order": {"agree": 1, "disagree": 0}, "mean_difference": -0.455, "mean_absolute_difference_as_percent_of_the_mean_size": 115.2, "mean_absolute_difference_in_changes_between_members_as_percent_of_their_mean_size": 24.3}}}]}